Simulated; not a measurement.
{"formula": "C18H12BrN5O", "space_group": "P-1", "property": "Bader charges", "method": {"name": "r²SCAN+rVV10, with Bader's analysis of the density", "program": "our DFT code", "known_error": "In our tests on over 100 crystals, our DFT code's and VASP's mean charges of an element differed by 0.01 e in the median, and by about 0.3 e at most, in perchlorates, where our DFT code's match a calculation with all the electrons."}, "notes": ["Sites are numbered by element in the order of the structure's list, and are given only where an element's atoms differ by 0.05 e or more.", "A Bader charge is not an oxidation state: in a salt it's usually smaller, and in an alloy it also counts how the atoms share the space.", "Our own script averages the atoms' charges, and gives any maximum of the density on a bond between two like atoms of a non-metal or metalloid to those atoms.", "The remaining notes are on the crystal's structure and ground state.", "In a crystal of molecules, the gap in r²SCAN+rVV10 was typically 35 to 45% narrower than by G₀W₀ in our tests."], "structure": {"cell": {"a": 6.706, "b": 7.824, "c": 15.128, "alpha": 87.2, "beta": 84.18, "gamma": 77.11}, "sites": [["C", "2i", 0.0344, 0.4647, 0.2014], ["C", "2i", 0.0506, 0.693, 0.7728], ["C", "2i", 0.0824, 0.1406, 0.1806], ["C", "2i", 0.1611, 0.1793, 0.0862], ["C", "2i", 0.1794, 0.9814, 0.3241], ["C", "2i", 0.1986, 0.3437, 0.0596], ["C", "2i", 0.2109, 0.0486, 0.0233], ["C", "2i", 0.2583, 0.0558, 0.2363], ["C", "2i", 0.2639, 0.6652, 0.7928], ["C", "2i", 0.2534, 0.8343, 0.4688], ["C", "2i", 0.284, 0.3792, 0.9752], ["C", "2i", 0.293, 0.0821, 0.9378], ["C", "2i", 0.3306, 0.2468, 0.9139], ["C", "2i", 0.3231, 0.233, 0.5774], ["C", "2i", 0.3297, 0.8882, 0.385], ["C", "2i", 0.3854, 0.7498, 0.5294], ["C", "2i", 0.4042, 0.2828, 0.4946], ["C", "2i", 0.4578, 0.146, 0.6372], ["H", "2i", -0.0141, 0.0456, 0.1796], ["H", "2i", 0.0509, 0.7146, 0.7009], ["H", "2i", 0.089, 0.8604, 0.486], ["H", "2i", 0.1872, 0.9186, 0.0421], ["H", "2i", 0.1593, 0.2585, 0.5955], ["H", "2i", 0.314, 0.5078, 0.9588], ["H", "2i", 0.3319, -0.0227, 0.8905], ["H", "2i", 0.3529, 0.1484, 0.2481], ["H", "2i", 0.3272, 0.7098, 0.5946], ["H", "2i", 0.3584, 0.9484, 0.1991], ["H", "2i", 0.3971, 0.2741, 0.8478], ["H", "2i", 0.3927, 0.1045, 0.701], ["O", "2i", -0.0053, 1.0002, 0.3443], ["N", "2i", 0.0176, 0.6104, 0.2442], ["N", "2i", 0.1212, 0.71, 0.1898], ["N", "2i", 0.1445, 0.4755, 0.1231], ["N", "2i", 0.1982, 0.6311, 0.1168], ["N", "2i", 0.432, 0.6491, 0.8087], ["Br", "2i", 0.2259, 0.4005, 0.4105]], "relaxed_in": "r²SCAN+rVV10", "starting_structure": "a measured one from the Crystallography Open Database"}, "values": {"mean_charges_e": {"C": 0.19, "H": 0.08, "O": -1.19, "N": -0.62, "Br": -0.08}, "charges_of_unlike_sites_e": {"C1": 1.08, "C2": 0.14, "C3": 0.06, "C4": -0.01, "C5": 1.02, "C6": 0.32, "C7": -0.02, "C8": -0.04, "C9": 0.96, "C10": -0.01, "C11": 0.01, "C12": -0.02, "C13": -0.02, "C14": 0.03, "C15": -0.03, "C16": 0.03, "C17": -0.13, "C18": -0.03, "H1": 0.08, "H2": 0.14, "H3": 0.09, "H4": 0.09, "H5": 0.12, "H6": 0.1, "H7": 0.06, "H8": 0.07, "H9": 0.06, "H10": 0.06, "H11": 0.06, "H12": 0.06, "N1": -0.71, "N2": -0.09, "N3": -0.94, "N4": -0.08, "N5": -1.28}, "mean_basin_volumes_Å3": {"C": 9.8, "H": 6.2, "O": 17.2, "N": 14.8, "Br": 35.7}}, "ground_state": {"method": "r²SCAN+rVV10", "program": "our DFT code", "energy_above_hull_meV_per_atom": 323, "magnetic_order": "none"}, "notes_on_the_results": {"notes": ["The basins leave out 2% of the cell, where the density is under 0.001 electrons per bohr³."]}, "run_times": {"this_property": ["Our DFT code, r²SCAN+rVV10 single point with Bader charges (74 atoms, 60 k-points): 38 s on 16 vCPUs (AMD EPYC)."]}}